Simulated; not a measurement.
{"formula": "Y2PdPt", "space_group": "P2_1/m", "property": "Bader charges", "method": {"name": "r²SCAN, with Bader's analysis of the density", "program": "our DFT code", "known_error": "In our tests on over 100 crystals, our DFT code's and VASP's mean charges of an element differed by 0.01 e in the median, and by about 0.3 e at most, in perchlorates, where our DFT code's match a calculation with all the electrons."}, "notes": ["A Bader charge is not an oxidation state: in a salt it's usually smaller, and in an alloy it also counts how the atoms share the space.", "Our own script averages the atoms' charges, and gives any maximum of the density on a bond between two like atoms of a non-metal or metalloid to those atoms.", "Electrons between the atoms, as in an electride, count as an atom's unless the density has a maximum there.", "The values leave out spin–orbit coupling."], "values": {"mean_charges_e": {"Y": 1.7, "Pd": -1.46, "Pt": -1.94}, "mean_basin_volumes_Å3": {"Y": 15.6, "Pd": 27.1, "Pt": 30.4}}, "structure": {"cell": {"a": 5.577, "b": 4.504, "c": 7.511, "beta": 109.75}, "sites": [["Y", "2e", 0.2223, 0.25, 0.4338], ["Y", "2e", 0.2287, 0.25, 0.9284], ["Pd", "2e", 0.6771, 0.25, 0.7942], ["Pt", "2e", 0.6676, 0.25, 0.2924]], "relaxed_in": "r²SCAN", "starting_structure": "a calculated one from the Open Quantum Materials Database"}, "ground_state": {"method": "r²SCAN", "program": "our DFT code", "energy_above_hull_meV_per_atom": 0, "magnetic_order": "none"}, "run_times": {"this_property": ["Our DFT code, r²SCAN single point with Bader charges (8 atoms, 490 k-points): 10 s on 16 vCPUs (AMD EPYC)."]}}